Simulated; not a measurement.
{"formula": "La2ZrN2Se2", "space_group": "I4/mmm", "property": "vacancy", "of": {"defect": "La vacancy", "charge": 0}, "method": {"name": "r²SCAN supercell, relaxed in a fixed cell", "program": "dft", "known_error": "In 25 pure metals the vacancy's energy was 0.3 eV from the measured one on average and up to 1.1 eV off, and five vacancies other than O's in compounds with a gap were 0.2 to 1.1 eV too low; no alloy or metallic compound was checked, and of magnetic compounds only two oxides, whose O vacancies were 0.3 and 0.9 eV too high."}, "notes": ["Only the neutral defect was calculated, though in a crystal with a gap a charged one may cost less."], "structure": {"cell": {"a": 4.3, "c": 15.419}, "sites": [["La", "4e", 0, 0, 0.3863], ["Zr", "2a", 0, 0, 0], ["N", "4c", 0, 0.5, 0], ["Se", "4e", 0, 0, 0.1784]], "relaxed_in": "r²SCAN", "starting_structure": "a calculated one from the Alexandria database"}, "values": {"formation_energy_with_its_atom_put_in_its_element_eV": null, "element_as": null, "change_of_net_moment_muB": null}, "ground_state": {"method": "r²SCAN", "program": "dft", "energy_above_hull_meV_per_atom": 39, "magnetic_order": "none"}, "notes_on_the_results": {"notes": ["Its energy isn't settled. The crystal itself has a lower form, into which the defect lets it relax. With the atom put back, the supercell of 63 atoms relaxes to 4 meV per atom under the crystal, or 0.27 eV in all. There N has moved furthest, by 0.38 Å, and to within 0.1 Å the space group is Fmm2. The electrons or holes that it frees crowd the bands of so small a supercell, which can make its energy far too high. In a supercell of 63 atoms that repeats every 11.9 Å, the calculation gave 6.18 eV for the vacancy, against double hcp La (space group P6_3/mmc). That is after 1.30 eV was taken off, by an estimate, for electrons or holes that crowd the bands. The vacancy is set against the supercell relaxed without it, which lies 0.27 eV under the undistorted crystal. A lone vacancy's energy in this crystal may be very different, so nothing here counts as a value. A learned potential (PET-OMat) finds the crystal itself ready to distort, as DFT does, so DFT started from the undistorted crystal. There was no general search for other minima, and one may be lower. Seven further starting structures for DFT had a new bond between two of the vacancy's anions, or one anion moved into the empty site. One of the first kind gave the lowest form, though those anions moved apart again. Its lead over the other forms may include the crystal's own gain.", "The remaining notes are on the crystal's structure and ground state.", "At its size, the gap in r²SCAN is typically 20 to 40% too narrow, by our tests, and can be under half the real one."]}, "run_times": {"this_property": ["The learned potential PET-OMat, relaxations of a supercell with a vacancy (62 atoms, 1 defect position): 37 s on 16 vCPUs (AMD EPYC).", "r²SCAN relaxation in a fixed cell, 12 runs (2×2×2 k-mesh): from 16 s (62 atoms, 7 steps) to 2.2 min (62 atoms, 20 steps) on 16 vCPUs, summing to 14 min.", "r²SCAN single point, 21 runs: from 33 s (62 atoms, 32 k-points) to 2.8 min (62 atoms, 2×2×2 k-mesh, spin-polarised) on 16 vCPUs, summing to 21 min.", "r²SCAN single point (7 atoms, 72 k-points): 6 s on 4 vCPUs (Intel Xeon).", "Together these used 9.6 vCPU-hours.", "Its runs, timed or not, include those on the perfect crystal, but not any shared ones behind its element's energy."]}}